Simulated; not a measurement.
{"material": "Pnma Pt₃Ge₂(101) on I4/mmm Gd₂BiO₂(101)", "family": "joints between two conductors", "design": {"substrate": "Gd2BiO2", "film": "Pt3Ge2", "fit": 1}, "method": "One abrupt interface between two stoichiometric slabs in vacuum, at 0 K, with the film strained to the substrate. Indices are on the axes of each space group's standard setting. Each crystal was relaxed beforehand in r²SCAN+rVV10 in VASP. The learned potential PET-MAD ranked its faces and endings, and with D3 chose the arrangement, and but for magnetic metals and some other magnets set the film's thinning and inner displacements and each slab's far face, which DFT holds as they are. r²SCAN+rVV10 in our DFT code (PAW, 480 eV, dipole correction) relaxed up to 6 Å on each side of the interface, and the same atoms of each slab alone, for up to three pairs of endings. The values are those of the pair with the highest work of separation less the cost of its two cuts, which is the potential's less what the bare slabs gain in DFT.", "check_against_measurements": {"summary": "The works were compared with published values for 30 pairs. The 6 pairs of solid elements, whose values rest on estimated surface energies, were 0.27 J/m² off (root mean square), but the 24 of a metal on a carbide, nitride or boride, mostly measured as liquid drops and then raised by 28% (the median by which the solid metals' calculated surface energies exceed their liquids' measured surface tensions), were 1.3 J/m² too high on average, and their differences hardly beat predicting none (1.15 against 1.26 J/m²). The work functions of 41 faces, nearly all of elements, were 0.31 eV off, and 0.11 eV too low on average. Works between other compounds, and the distance, are unchecked. About a fifth of the library was added after this comparison: most of its magnets, ordered alloys and semimetals, every crystal of over 24 atoms, and those with Pr, Nd or a noble gas.", "properties": {"work of separation": {"bar": "missed, with an error in a change of 1.18 J/m², against a bar of 0.45 and 1.44 for predicting no change", "least_change_taken_as_resolved": "1.45 J/m²"}, "contact potential": {"bar": "missed, with an error in a change of 0.41 eV, against a bar of 0.30 and 0.82 for predicting no change", "least_change_taken_as_resolved": "0.45 eV"}}}, "known_limit": "Where our DFT code holds a lanthanide's 4f shell in the core, it uses pslibrary's PAW files with an added f projector. That projector was set by agreement with VASP, so a repeat in VASP isn't wholly independent.", "warnings": ["The 4f electrons of Gd are held in the core, as for a trivalent atom, by pslibrary's PAW files with an added f projector that was set by agreement with VASP.", "Only those faces of Pt₃Ge₂ that have small cells were tried, so it may have one of lower energy.", "Nothing tests how far the two crystals would react in time, or whether this interface could be grown. Other faces, endings or oxygen contents can give very different values."], "caution": "Some of these results are doubtful; see the notes after them.", "substrate": {"formula": "Gd2BiO2", "space_group": "I4/mmm", "lattice_lengths_A": [3.882, 3.882, 13.511], "face": "(101)", "cells_in_the_ending": 1, "outer_planes_before_relaxing": "O, Gd at 0.3 Å, Gd at 1.6 Å, O at 1.9 Å", "on_the_relaxed_bare_face": "each element's outermost atom lies at a depth of 0.0 Å for O, 0.5 Å for Gd and 2.5 Å for Bi", "bare_work_function_eV": 2.03}, "film": {"formula": "Pt3Ge2", "space_group": "Pnma", "lattice_lengths_A": [12.284, 7.568, 6.879], "face": "(101)", "cells_in_the_ending": 1, "outer_planes_before_relaxing": "Ge₃, Pt₃ at 0.4 Å, Pt₃ at 1.0 Å, Ge₄ at 1.5 Å (the cut goes through a plane of Ge₄, and leaves it partly filled, with Ge₃)", "on_the_relaxed_bare_face": "each element's outermost atom lies at a depth of 0.0 Å for Ge and 0.7 Å for Pt", "note": "The lattice lengths are the unstrained crystal's, and the bare levels the strained film's.", "bare_work_function_eV": 4.92}, "fit": "1 cell of Pt₃Ge₂(101) on 4 of Gd₂BiO₂(101), with [010] along [010], in 109.1 Å² and 160 atoms; the film is strained by +2.6% and −0.1% in the plane and −1.5% along its normal", "values": {"work_of_separation_J_per_m2": 1.42, "shortest_distance_across_A": 1.85, "contact_potential_eV": 2.89}, "standard_errors": {}, "definitions": {"work_of_separation_J_per_m2": "The energy to part the interface into two relaxed slabs, with the film still strained.", "shortest_distance_across_A": "The shortest distance between an atom of the substrate and one of the film.", "contact_potential_eV": "The film's work function less the substrate's, on the bare faces that join."}, "search": ["the learned potential PET-MAD, with D3's dispersion, relaxed 126 placings of 9 pairs of endings, and has a work of separation of 1.51 J/m² for this one", "Gd₂BiO₂ ends, before relaxing and in one cell of its face, in O, Gd at 0.3 Å, Gd at 1.6 Å, O at 1.9 Å", "Pt₃Ge₂ ends, before relaxing and in one cell of its face, in Ge₃, Pt₃ at 0.4 Å, Pt₃ at 1.0 Å, Ge₄ at 1.5 Å (the cut goes through a plane of Ge₄, and leaves it partly filled, with Ge₃)", "the potential has no spin, and was given Y in place of Gd"], "other_endings": ["in the same DFT with Gd₂BiO₂ ending in Bi, O at 0.9 Å, Gd at 1.2 Å, Gd at 2.5 Å and Pt₃Ge₂ ending in Ge, Pt₃ at 0.4 Å, Pt₂ at 0.9 Å, Pt₂Ge₄ at 1.4 Å (the cut goes through a plane of Ge₄, and leaves it partly filled, with Ge), which ranks 0.14 J/m² behind: contact potential +1.51 eV and work of separation 1.33 J/m², with a bare work function of 3.65 eV for Gd₂BiO₂, a bare work function of 5.16 eV for Pt₃Ge₂ and Ge–O nearest across (its joined cell's furthest atom, of Gd, moved 1.50 Å; less sure, for a rearranged joined cell)", "in the same DFT with Gd₂BiO₂ ending in Gd, O at 0.3 Å, Bi at 1.2 Å, O at 2.2 Å, which ranks 0.20 J/m² behind: contact potential +2.36 eV and work of separation 1.35 J/m², with a bare work function of 2.56 eV for Gd₂BiO₂ and Ge–O nearest across (its joined cell's furthest atom, of Ge, moved 0.65 Å)"], "bonding": "shortest distance across 1.85 Å (Ge–O, the film's atom first); contacts within 1.17 times their covalent radii and 0.7 Å of both atoms' shortest: Ge–O 1.8 per nm² at 1.85–1.94 Å, Pt–Bi 0.9 per nm² at 2.86 Å, Ge–Bi 1.8 per nm² at 2.92 Å, Pt–Gd 11.0 per nm² at 2.96–3.67 Å, Ge–Gd 12.8 per nm² at 3.28–3.67 Å", "structure": {"cell_A": [[-7.764, 0.0, 0.0], [0.0, -14.058, 0.0], [0.0, 0.0, 40.32]], "symbols": "Bi O Gd Gd O Bi O Gd Gd O Bi O Gd Gd O Bi O Gd Gd O Bi O Gd Gd O Bi O Gd Gd O Bi O Gd Gd O Bi O Gd Gd O Bi O Gd Gd O Bi O Gd Gd O Bi O Gd Gd O Bi O Gd Gd O Bi O Gd Gd O Bi O Gd Gd O Bi O Gd Gd O Bi O Gd Gd O Ge Pt Pt Pt Pt Pt Pt Ge Ge Ge Pt Ge Pt Pt Pt Pt Ge Pt Ge Ge Ge Pt Pt Pt Pt Pt Pt Ge Ge Ge Ge Pt Pt Pt Pt Pt Pt Ge Ge Ge Ge Pt Pt Pt Pt Pt Pt Ge Ge Ge Pt Ge Pt Pt Pt Pt Ge Pt Ge Ge Ge Pt Pt Pt Pt Pt Pt Ge Ge Ge Ge Pt Pt Pt Pt Pt Pt Ge Ge Ge", "substrate_atoms": 80, "positions_from_the_learned_potential_A": [[-5.83, -3.04, 7.4], [-5.83, -6.62, 7.54], [-3.89, -5.68, 7.81], [-3.89, -1.06, 9.16], [-5.83, -14.05, 9.5], [-5.82, -3.85, 10.39], [-3.88, -0.56, 11.35], [-3.89, -6.53, 11.67], [-3.88, -2.19, 12.87], [-5.82, -1.1, 13.18], [-5.82, -4.88, 14.11], [-3.88, -1.64, 15.04], [-5.82, -0.55, 15.36], [-3.89, -3.25, 16.53], [-5.82, -2.16, 16.85], [-5.82, -6.04, 17.83], [-3.92, -2.7, 18.67], [-5.82, -1.61, 18.99], [-3.86, -4.44, 20.05], [-5.82, -3.32, 20.39], [-1.95, -3.04, 7.4], [-1.94, -6.62, 7.54], [-0.01, -5.68, 7.81], [-0.0, -1.06, 9.16], [-1.94, -14.05, 9.5], [-1.94, -3.85, 10.39], [-0.0, -0.56, 11.35], [-0.0, -6.53, 11.67], [-7.76, -2.19, 12.87], [-1.94, -1.1, 13.18], [-1.94, -4.88, 14.11], [-0.0, -1.64, 15.04], [-1.94, -0.55, 15.36], [-7.76, -3.25, 16.53], [-1.94, -2.2, 16.87], [-1.94, -6.02, 17.72], [-7.72, -2.7, 18.67], [-1.94, -1.77, 19.06], [-0.01, -4.44, 20.04], [-1.94, -3.57, 20.25], [-3.89, -10.07, 7.4], [-3.89, -13.65, 7.54], [-1.95, -12.71, 7.81], [-1.94, -8.08, 9.16], [-3.89, -7.02, 9.5], [-3.88, -10.88, 10.39], [-1.94, -7.59, 11.35], [-1.94, -13.56, 11.67], [-1.94, -9.22, 12.87], [-3.88, -8.13, 13.18], [-3.88, -11.91, 14.11], [-1.94, -8.67, 15.04], [-3.88, -7.58, 15.36], [-1.94, -10.27, 16.61], [-3.87, -9.23, 16.9], [-3.78, -13.01, 18.06], [-1.94, -9.77, 18.81], [-3.88, -8.71, 19.06], [-1.94, -10.95, 20.73], [-3.96, -10.17, 20.68], [-0.01, -10.07, 7.4], [-0.0, -13.65, 7.54], [-5.83, -12.71, 7.81], [-5.83, -8.08, 9.16], [-0.0, -7.02, 9.5], [-7.76, -10.88, 10.39], [-5.82, -7.59, 11.35], [-5.83, -13.56, 11.67], [-5.82, -9.22, 12.87], [-0.0, -8.13, 13.18], [-0.0, -11.91, 14.11], [-5.82, -8.67, 15.04], [-0.0, -7.58, 15.36], [-5.82, -10.27, 16.58], [-0.01, -9.24, 16.89], [-0.09, -13.01, 18.06], [-5.82, -9.77, 18.75], [-7.76, -8.71, 19.06], [-5.82, -11.24, 20.42], [-7.68, -10.17, 20.68], [-1.94, -2.03, 32.92], [-5.83, -12.73, 32.5], [-4.31, -2.8, 32.43], [-7.34, -2.8, 32.43], [-3.36, -0.07, 32.28], [-0.53, -0.07, 32.28], [-1.94, -4.2, 31.78], [-5.83, -0.97, 31.9], [-0.15, -11.68, 31.79], [-3.74, -11.69, 31.79], [-5.83, -4.96, 31.54], [-1.95, -8.22, 31.6], [-4.28, -9.12, 31.2], [-7.38, -9.12, 31.2], [-3.41, -6.37, 30.9], [-0.49, -6.36, 30.91], [-5.83, -7.25, 30.56], [-1.95, -10.45, 30.55], [-7.7, -3.92, 30.28], [-3.96, -3.92, 30.28], [-1.95, -0.3, 30.22], [-5.83, -11.18, 30.12], [-4.39, -1.23, 29.7], [-7.28, -1.23, 29.7], [-3.45, -12.48, 29.32], [-0.45, -12.48, 29.32], [-1.95, -2.57, 29.13], [-5.83, -13.38, 28.86], [-1.95, -6.53, 28.8], [-7.64, -9.96, 28.8], [-4.01, -9.96, 28.8], [-5.83, -3.3, 28.49], [-4.37, -7.42, 28.32], [-7.3, -7.42, 28.32], [-3.42, -4.64, 27.87], [-0.47, -4.64, 27.86], [-1.95, -8.82, 27.74], [-0.2, -2.07, 27.37], [-3.7, -2.08, 27.37], [-5.83, -5.55, 27.38], [-1.95, -12.72, 27.28], [-5.83, -9.41, 26.96], [-4.34, -13.61, 26.81], [-7.32, -13.6, 26.8], [-3.44, -10.85, 26.31], [-0.46, -10.84, 26.3], [-1.95, -0.7, 25.75], [-5.83, -11.71, 25.86], [-0.17, -8.31, 25.95], [-3.72, -8.31, 25.95], [-5.83, -1.62, 25.67], [-1.95, -4.95, 25.82], [-4.34, -5.97, 25.41], [-7.32, -5.96, 25.41], [-3.41, -2.99, 25.08], [-0.48, -2.99, 25.08], [-5.83, -3.95, 24.82], [-1.95, -7.0, 24.39], [-7.6, -0.21, 24.35], [-4.06, -0.21, 24.35], [-1.95, -11.07, 24.17], [-5.83, -7.31, 23.23], [-4.4, -11.87, 23.68], [-7.26, -11.87, 23.67], [-3.5, -9.14, 23.56], [-0.41, -9.14, 23.56], [-1.95, -13.16, 22.73], [-5.84, -9.77, 23.33], [-1.94, -3.63, 22.96], [-0.37, -6.95, 22.3], [-3.53, -6.94, 22.3], [-5.83, -13.84, 22.14], [-4.21, -4.65, 22.92], [-7.43, -4.66, 22.91], [-3.54, -1.76, 22.41], [-0.34, -1.76, 22.41], [-1.94, -6.84, 20.42], [-0.23, -13.78, 20.99], [-3.67, -13.78, 20.99], [-5.82, -2.72, 22.16]], "relaxed_positions_A": [[-5.83, -3.04, 7.4], [-5.83, -6.62, 7.54], [-3.89, -5.68, 7.81], [-3.89, -1.06, 9.16], [-5.83, -14.05, 9.5], [-5.82, -3.85, 10.39], [-3.88, -0.56, 11.35], [-3.89, -6.53, 11.67], [-3.88, -2.19, 12.87], [-5.82, -1.1, 13.18], [-5.82, -4.88, 14.11], [-3.88, -1.64, 15.04], [-5.82, -0.55, 15.36], [-3.88, -3.28, 16.56], [-5.82, -2.14, 16.92], [-5.82, -6.07, 17.8], [-3.9, -2.78, 18.74], [-5.82, -1.66, 19.09], [-3.92, -4.62, 20.02], [-5.82, -3.47, 20.44], [-1.95, -3.04, 7.4], [-1.94, -6.62, 7.54], [-0.01, -5.68, 7.81], [-0.0, -1.06, 9.16], [-1.94, -14.05, 9.5], [-1.94, -3.85, 10.39], [-0.0, -0.56, 11.35], [-0.0, -6.53, 11.67], [-7.76, -2.19, 12.87], [-1.94, -1.1, 13.18], [-1.94, -4.88, 14.11], [0.0, -1.64, 15.04], [-1.94, -0.55, 15.36], [-7.76, -3.28, 16.57], [-1.94, -2.16, 16.93], [-1.94, -6.01, 17.67], [-7.75, -2.78, 18.74], [-1.94, -1.79, 19.16], [0.04, -4.62, 20.02], [-1.94, -3.68, 20.43], [-3.89, -10.07, 7.4], [-3.89, -13.65, 7.54], [-1.95, -12.71, 7.81], [-1.94, -8.08, 9.16], [-3.89, -7.02, 9.5], [-3.88, -10.88, 10.39], [-1.94, -7.59, 11.35], [-1.94, -13.56, 11.67], [-1.94, -9.22, 12.87], [-3.88, -8.13, 13.18], [-3.88, -11.91, 14.11], [-1.94, -8.67, 15.04], [-3.88, -7.58, 15.36], [-1.94, -10.3, 16.63], [-3.88, -9.24, 16.9], [-3.81, -13.03, 18.25], [-1.94, -9.77, 18.82], [-3.89, -8.67, 19.09], [-1.94, -10.95, 20.76], [-3.95, -10.09, 20.77], [-0.01, -10.07, 7.4], [-0.0, -13.65, 7.54], [-5.83, -12.71, 7.81], [-5.83, -8.08, 9.16], [-0.0, -7.02, 9.5], [-7.76, -10.88, 10.39], [-5.82, -7.59, 11.35], [-5.83, -13.56, 11.67], [-5.82, -9.22, 12.87], [0.0, -8.13, 13.18], [0.0, -11.91, 14.11], [-5.82, -8.67, 15.04], [0.0, -7.58, 15.36], [-5.82, -10.29, 16.61], [-0.01, -9.24, 16.9], [-0.08, -13.03, 18.25], [-5.82, -9.77, 18.79], [-7.76, -8.67, 19.09], [-5.82, -11.19, 20.57], [-7.7, -10.09, 20.77], [-1.94, -2.0, 32.97], [-5.82, -12.7, 32.55], [-4.31, -2.77, 32.48], [-7.34, -2.77, 32.48], [-3.36, -0.04, 32.33], [-0.52, -0.04, 32.33], [-1.94, -4.16, 31.83], [-5.83, -0.94, 31.95], [-0.14, -11.65, 31.84], [-3.74, -11.65, 31.84], [-5.82, -4.92, 31.59], [-1.94, -8.18, 31.65], [-4.28, -9.09, 31.25], [-7.38, -9.08, 31.25], [-3.4, -6.34, 30.95], [-0.48, -6.33, 30.96], [-5.83, -7.22, 30.61], [-1.94, -10.42, 30.6], [-7.69, -3.89, 30.33], [-3.95, -3.89, 30.33], [-1.95, -0.27, 30.27], [-5.83, -11.14, 30.17], [-4.38, -1.2, 29.75], [-7.28, -1.2, 29.75], [-3.44, -12.45, 29.37], [-0.45, -12.45, 29.37], [-1.95, -2.54, 29.18], [-5.83, -13.35, 28.91], [-1.94, -6.49, 28.85], [-7.64, -9.93, 28.85], [-4.01, -9.93, 28.85], [-5.83, -3.26, 28.54], [-4.37, -7.39, 28.37], [-7.29, -7.38, 28.37], [-3.42, -4.61, 27.92], [-0.47, -4.61, 27.91], [-1.95, -8.79, 27.79], [-0.2, -2.04, 27.42], [-3.69, -2.04, 27.42], [-5.83, -5.52, 27.43], [-1.94, -12.69, 27.33], [-5.83, -9.38, 27.01], [-4.32, -13.53, 26.86], [-7.33, -13.53, 26.86], [-3.41, -10.78, 26.38], [-0.48, -10.77, 26.38], [-1.94, -0.66, 25.8], [-5.83, -11.67, 25.94], [-0.17, -8.22, 25.98], [-3.72, -8.22, 25.98], [-5.83, -1.58, 25.82], [-1.95, -4.79, 25.8], [-4.35, -5.86, 25.47], [-7.31, -5.86, 25.47], [-3.4, -2.87, 25.1], [-0.49, -2.87, 25.11], [-5.83, -3.87, 24.84], [-1.94, -6.86, 24.39], [-7.58, -0.2, 24.42], [-4.07, -0.2, 24.42], [-1.95, -11.04, 24.2], [-5.83, -7.03, 23.27], [-4.38, -11.8, 23.81], [-7.28, -11.8, 23.81], [-3.46, -9.07, 23.64], [-0.44, -9.07, 23.64], [-1.94, -13.19, 22.76], [-5.83, -9.57, 23.53], [-1.94, -3.58, 22.37], [-0.38, -6.94, 22.3], [-3.51, -6.94, 22.3], [-5.82, -13.76, 22.45], [-4.1, -4.62, 22.97], [-7.55, -4.62, 22.97], [-3.63, -1.72, 22.41], [-0.25, -1.72, 22.42], [-1.94, -6.84, 20.41], [-0.12, -13.71, 21.09], [-3.76, -13.71, 21.09], [-5.83, -2.88, 22.2]], "largest_force_eV_per_A": 0.074}, "notes_on_the_results": {"warnings": ["The joined cell has rearranged, moving an atom of Pt in Pt₃Ge₂ by 2.0 Å, and another search could end elsewhere.", "The crystals have begun to react or mix, and the values include that. These atoms have lost at least half of their shortest bonds to their own crystal, and are bonded to the other: 1 Pt of Pt₃Ge₂ (from Pt to Bi)."]}, "run_times": ["structure search with the learned potential PET-MAD and D3 (160 atoms): 430 s on 16 vCPUs (Intel Xeon).", "r²SCAN+rVV10 relaxation of a slab in our DFT code, 6 runs (80 to 160 atoms): 258 to 3,981 s each on 16 vCPUs (AMD EPYC, Intel Xeon).", "r²SCAN+rVV10 single point of a slab in our DFT code, 6 runs (80 to 160 atoms): 207 to 2,619 s each on 16 vCPUs (AMD EPYC, Intel Xeon).", "r²SCAN+rVV10 relaxation of a slab in our DFT code, 2 runs (80 atoms): 112 to 177 s each on 16 vCPUs (AMD EPYC, Intel Xeon).", "r²SCAN+rVV10 single point of a slab in our DFT code, 2 runs (80 atoms): 115 to 193 s each on 16 vCPUs (AMD EPYC, Intel Xeon)."]}